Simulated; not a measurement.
{"formula": "EuScO3", "space_group": "Pnma", "property": "Bader charges", "method": {"name": "r²SCAN, with Bader's analysis of the density", "program": "our DFT code", "known_error": "In our tests on over 100 crystals, our DFT code's and VASP's mean charges of an element differed by 0.01 e in the median, and by about 0.3 e at most, in perchlorates, where our DFT code's match a calculation with all the electrons."}, "notes": ["A Bader charge is not an oxidation state: in a salt it's usually smaller, and in an alloy it also counts how the atoms share the space.", "Our own script averages the atoms' charges, and gives any maximum of the density on a bond between two like atoms of a non-metal or metalloid to those atoms.", "The remaining notes are on the crystal's structure and ground state.", "r²SCAN puts Eu's filled 4f levels too high, which narrows the gap of a compound of divalent Eu or closes it, and its volume can be 5% too small. It also binds trivalent Eu too weakly, by about 0.6 eV for each Eu atom beyond its usual error, in our test against measurement.", "Beside the open 4f shell of trivalent Ce, Eu or Yb, the gap in r²SCAN usually opens at the 4f levels, and was 4 to 8 times too narrow in our tests on five oxides.", "r²SCAN can choose the wrong magnetic order, or give one to a crystal that really has none."], "caution": "The crystal's structure or ground state is in some doubt; see the notes after the results.", "values": {"mean_charges_e": {"Eu": 2.06, "Sc": 2.08, "O": -1.38}, "mean_basin_volumes_Å3": {"Eu": 15.1, "Sc": 8.1, "O": 13.3}}, "structure": {"cell": {"a": 5.744, "b": 7.932, "c": 5.545}, "sites": [["Eu", "4c", 0.0522, 0.25, 0.4929], ["Sc", "4a", 0, 0, 0], ["O", "4c", 0.4548, 0.25, 0.611], ["O", "8d", 0.1881, 0.555, 0.6868]], "relaxed_in": "r²SCAN", "starting_structure": "a calculated one from the Materials Project"}, "ground_state": {"method": "r²SCAN", "program": "our DFT code", "energy_above_hull_meV_per_atom": 5, "magnetic_order": "ferromagnetic"}, "notes_on_the_results": {"notes": ["The remaining notes are on the crystal's structure and ground state.", "Its Eu has a moment of about 6 μB, which marks it as trivalent, or nearly so. The real trivalent ion has no moment in its ground state, since its orbital moment, which is left out here, cancels its spin. r²SCAN also puts its one empty majority-spin 4f level at or just above the Fermi level, which closes any real gap or makes it far too narrow."]}, "run_times": {"this_property": ["Our DFT code, r²SCAN single point with Bader charges (20 atoms, 160 k-points, spin-polarised): 46 s on 16 vCPUs (AMD EPYC)."]}}